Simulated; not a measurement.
{"formula": "BaNiCo2F8", "space_group": "P-1", "property": "magnetic ground state among collinear orders", "method": {"name": "r²SCAN+U (U = 2.4 eV on Ni and 2.3 eV on Co)", "program": "dft", "known_error": "On oxides and halides with a U in our tests, it told rightly whether a magnet has a net moment or is an antiferromagnet in 158 of 184, missed measured ordered moments by 0.3 μB on average, and gave an order to 10 of 11 that really have none. Its competing phases and elements may have used any of our builds. Put on one zero, their energies agreed within 0.13 meV per atom in nine of ten, but about one magnetic run in fifty ended in another state."}, "notes": ["The moments are spins alone, and a site's is that within a sphere whose radius is about 0.4 of its atom's shortest bond.", "A label such as F3 counts that element's sites, in the structure's order.", "In our tests on five chlorides and bromides, the gap in r²SCAN with a U was up to 1.5 eV too narrow. We have tested no fluoride, whose gap may be several eV too narrow."], "caution": "Some of these results are doubtful; see the notes after them.", "values": {"magnetic_order": "antiferromagnetic", "kind_of_order_is_decided_in_this_method": true, "net_moment_μB_per_formula_unit": 0.0, "site_moments_μB": {"Ni": [1.75, -1.75], "Co": [2.57, -2.57], "F3": [0.03, -0.03], "F4": [0.04, -0.04]}, "list_of_orders": [{"order": "the ground state's order (spins opposed in none of the Co–Co pairs at 3.00 Å, all of the Co–Ni pairs at 3.49 Å, all at 3.58 Å, all at 3.66 Å, all at 3.85 Å and all of the Co–Co pairs at 4.79 Å)", "energy_meV_per_magnetic_atom": -12.3}, {"order": "Co opposed to Ni (spins opposed in none of the Co–Co pairs at 3.00 Å, all of the Co–Ni pairs at 3.49 Å, all at 3.58 Å, all at 3.66 Å, all at 3.85 Å and none of the Co–Co pairs at 4.79 Å)", "energy_meV_per_magnetic_atom": -12.0}, {"order": "spins opposed in none of the Co–Co pairs at 3.00 Å, none of the Co–Ni pairs at 3.49 Å, all at 3.58 Å, none at 3.66 Å, all at 3.85 Å and all of the Co–Co pairs at 4.79 Å", "energy_meV_per_magnetic_atom": -10.0}, {"order": "spins opposed in all of the Co–Co pairs at 3.00 Å, none of the Co–Ni pairs at 3.49 Å, none at 3.58 Å, all at 3.66 Å, all at 3.85 Å and all of the Co–Co pairs at 4.79 Å", "energy_meV_per_magnetic_atom": -6.9}, {"order": "parallel spins", "energy_meV_per_magnetic_atom": 0}]}, "structure": {"cell": {"a": 4.466, "b": 4.938, "c": 7.733, "alpha": 94.24, "beta": 93.21, "gamma": 92.62}, "sites": [["Ba", "1a", 0, 0, 0], ["Ni", "1b", 0, 0, 0.5], ["Co", "2i", 0.4807, 0.5303, 0.6927], ["F", "2i", 0.1384, 0.2361, 0.3182], ["F", "2i", 0.1827, 0.2318, 0.7131], ["F", "2i", 0.3369, 0.7326, 0.4866], ["F", "2i", 0.454, 0.7275, 0.9175]], "relaxed_in": "r²SCAN+U (U = 2.4 eV on Ni and 2.3 eV on Co)", "starting_structure": "a calculated one from the Alexandria database"}, "ground_state": {"method": "r²SCAN+U", "program": "dft", "energy_above_hull_meV_per_atom": 107}, "notes_on_the_results": {"notes": ["By their coarse meshes of k-points, the list's energies can be several meV off.", "Spins are parallel out to 2.99 Å, and opposed in all of the Co–Ni pairs at 3.50 Å and in all at 3.58 Å. The spins form alternating (001) layers, 1.5 to 4.7 Å apart.", "This is the lowest state found from 18 collinear starts. The list's distances and energies, per Ni or Co atom, are from rougher runs with fewer k-points, on the structure relaxed from parallel spins. With the two compared states relaxed and with the full k-points, this state lies 12.6 meV per Ni or Co atom below parallel spins. The list leaves out further states, from −9.6 up.", "The electrons with a U may settle in several states, and this is the lowest that a search found in this cell."]}}